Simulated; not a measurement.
{"formula": "NaFePO4", "space_group": "Pnma", "property": "band gap and magnetic moments under pressure", "method": {"name": "r²SCAN+U (U = 2.5 eV on Fe), from cells of slightly less and more volume with the shape and atoms relaxed, at 0 K", "program": "dft", "known_error": "In our tests of r²SCAN on nine mostly stiff crystals without moments, the gap's dE/d ln V was on average 1.0 eV from the measured one and its dE/dP 7 meV per GPa, though a soft crystal's error per GPa can be many times that, and those tests say nothing of a magnet's slopes."}, "notes": ["The remaining notes are on the crystal's structure and ground state.", "In our tests on oxides, the gap in r²SCAN with a U missed measured ones by 0.5 eV on average, and was about as often too wide as too narrow.", "r²SCAN+U can choose the wrong magnetic order, or give one to a crystal that really has none."], "caution": "Some of these results are doubtful; see the notes after them.", "values": {"gap_slope_with_pressure_meV_per_GPa": null, "gap_slope_with_log_volume_eV": null, "least_direct_gap_slope_with_log_volume_eV": null, "log_moment_slope_with_log_volume": 0.01, "hydrostatic_bulk_modulus_GPa": 94.6}, "structure": {"cell": {"a": 9.005, "b": 6.854, "c": 5.034}, "sites": [["Na", "4c", 0.1499, 0.25, 0.4707], ["Fe", "4a", 0, 0, 0], ["P", "4c", 0.3245, 0.25, 0.9664], ["O", "4c", 0.1519, 0.25, 0.9557], ["O", "4c", 0.3838, 0.25, 0.2543], ["O", "8d", 0.1204, 0.5673, 0.3203]], "relaxed_in": "r²SCAN+U (U = 2.5 eV on Fe)", "starting_structure": "a measured one from the Crystallography Open Database"}, "ground_state": {"method": "r²SCAN+U", "program": "dft", "energy_above_hull_meV_per_atom": 0, "band_gap_eV": 3.44, "magnetic_order": "antiferromagnetic"}, "notes_on_the_results": {"notes": ["With 2% less and more volume (steps of 0.02 in ln V), and the shape and atoms relaxed, in the same magnetic order, the pressure changes by +2.01 and −1.77 GPa, which is a bulk modulus of 94.6 GPa. Each 1% of volume changes a by 0.27%, b by 0.39% and c by 0.34%.", "The r²SCAN+U gap changes by −16 meV when squeezed and by +4 meV when stretched. Those make no single slope. The squeezed side alone gives a dE/d ln V of 0.82 eV and the stretched side 0.20, and neither counts as a result.", "The least direct gap changes by −22 meV when squeezed and by +7 meV when stretched. Those make no single slope. The squeezed side alone gives a dE/d ln V of 1.08 eV and the stretched side 0.35, and neither counts as a result.", "The integral of the spin density's size, which is 0.57 μB per atom, changes by −0.03% when squeezed and by +0.03% when stretched, so d ln m/d ln V is 0.01.", "The remaining notes are on the crystal's structure and ground state.", "The lowest calculated mixture of competing phases rests on the fitted energy of Fe, with which that metal's compounds are usually off by 0.1 eV for each of its atoms, and seldom by over 0.3. Alloys and other metal-rich compounds of Fe are left out in r²SCAN+U, and one of them might lower the mixture."]}, "run_times": {"this_property": ["r²SCAN+U relaxation in a fixed cell, 6 runs (28 atoms, 120 k-points, spin-polarised): from 41 s (2 steps) to 94 s (5 steps) on 16 vCPUs (AMD EPYC), summing to 7.1 min.", "r²SCAN+U single point with band energies, 3 runs (28 atoms, 120 k-points, spin-polarised): from 34 s (bands at 61 k-points) to 52 s (bands at 62 k-points) on 16 vCPUs (AMD EPYC), summing to 2.0 min.", "Together these used 2.4 vCPU-hours."]}}